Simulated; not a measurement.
{"formula": "Hf2AsSe6", "space_group": "C2/m", "property": "one free layer's structure and bands, and the energy to peel it off the crystal", "method": {"name": "r²SCAN+rVV10", "program": "dft", "known_error": "In our tests its exfoliation energies lay within the wide scatter of measurements for three crystals and 35% under the one measurement for a fourth, and of gapless layers only graphene has been compared, whose work function it put 0.3 eV too low."}, "notes": ["The layer's values leave out spin–orbit coupling.", "The shortest contact between the crystal's layers is Se–Se.", "The layer was relaxed with about 14 Å of vacuum between its images, keeping its symmetry, and wasn't tested for distortions or unstable vibrations. Its cell is converged to about 0.3% by its stress, with any steps made between relaxations in fixed cells.", "The space group and the ground state are the bulk crystal's, as are the sizes of the errors in the later notes, though their warnings about the method hold for the layer too."], "caution": "Some of these results are doubtful; see the notes after them.", "values": {"exfoliation_energy_meV_per_Å2": 17.3, "exfoliation_energy_meV_per_atom": 69, "exfoliation_energy_from_a_better_stacking_meV_per_Å2": 19.1, "layer_band_gap_eV": 0.0, "layer_states_at_fermi_level_per_eV_per_atom": 0.29, "layer_work_function_eV": 6.03, "layer_magnetic_order": "none", "layer_thickness_between_outermost_nuclei_Å": 3.22, "layer_strain_when_freed_percent": {"least": -0.2, "greatest": -0.1}, "layer_spacing_in_the_crystal_Å": 6.27, "shortest_contact_between_layers_Å": 3.69}, "structure": {"free_layer": {"layer_group_in_its_standard_setting": "c2/m11", "cell": {"a": 3.662, "b": 10.019, "gamma": 100.53}, "columns": ["element", "x", "y", "height_Å"], "atoms": [["Hf", 0.6678, 0.3356, -0.013], ["Hf", 0.3322, 0.6644, 0.013], ["As", 0.0, 0.0, 0.0], ["Se", 0.2242, 0.4483, -1.612], ["Se", 0.5561, 0.1123, -1.531], ["Se", 0.8896, 0.7792, -1.517], ["Se", 0.1104, 0.2208, 1.517], ["Se", 0.4439, 0.8877, 1.531], ["Se", 0.7758, 0.5517, 1.612]], "relaxed_in": "r²SCAN+rVV10"}, "bulk_crystal": {"cell": {"a": 16.947, "b": 3.669, "c": 7.525, "beta": 104.13}, "sites": [["Hf", "4i", 0.3326, 0, 0.6628], ["As", "2a", 0, 0, 0], ["Se", "4i", 0.1617, 0, 0.0819], ["Se", "4i", 0.1702, 0, 0.5962], ["Se", "4i", 0.4954, 0, 0.7452]], "relaxed_in": "r²SCAN+rVV10", "starting_structure": "a calculated one from the Alexandria database"}}, "ground_state": {"method": "r²SCAN+rVV10", "program": "dft", "energy_above_hull_meV_per_atom": 83, "magnetic_order": "none"}, "notes_on_the_results": {"notes": ["By an estimate from runs of rigid layers, the crystal would gain 1.8 meV/Å² by sliding its layers to another stacking."]}, "run_times": {"this_property": ["r²SCAN+rVV10 single point, 13 runs (9 atoms): from 19 s (90 k-points, spin-polarised, cell with vacuum) to 76 s (990 k-points) on 16 vCPUs, summing to 7.3 min.", "r²SCAN+rVV10 relaxation in a fixed cell, 4 runs (9 atoms, 90 k-points, cell with vacuum): from 12 s (4 steps) to 39 s (5 steps) on 16 vCPUs, summing to 1.7 min.", "r²SCAN+rVV10 single point with band energies (9 atoms, 90 k-points, bands at 123 k-points, cell with vacuum): 15 s on 16 vCPUs (AMD EPYC).", "Together these used 2.5 vCPU-hours."]}}